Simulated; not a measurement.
{"title": "Infrared bands before and after a step. First ligand exchange, on hydroxylated monoclinic HfO₂(001), with 7.6 bridging OH per nm²: HfCl₄ binds at O–H and loses Cl as HCl", "sort": "first ligand exchange", "process": "Steps of this sort occur in a precursor's half-cycle of atomic layer deposition. These molecules and this surface are one of many combinations that were calculated for comparison, and need not be a working process.", "equation": "O–H* + HfCl₄ → O–HfCl₃* + HCl", "notation": "A star marks what is bound to the surface.", "surface": "hydroxylated monoclinic HfO₂(001), with 7.6 bridging OH per nm²", "molecules": ["HfCl₄, hafnium tetrachloride", "HCl, hydrogen chloride"], "series": [{"series": "on several surfaces: HfCl₄ binds at X–H and loses Cl as HCl", "what_changes": "the surface", "here": "hydroxylated monoclinic HfO₂(001), with 7.6 bridging OH per nm²"}, {"series": "on hydroxylated monoclinic HfO₂(001), with 7.6 bridging OH per nm²: MCl₄ binds at O–H and loses Cl as HCl", "what_changes": "the central atom M", "here": "Hf"}, {"series": "on hydroxylated monoclinic HfO₂(001), with 7.6 bridging OH per nm²: HfL₄ binds at O–H and loses L as HL", "what_changes": "the ligand L", "here": "Cl"}, {"series": "on hydroxylated monoclinic HfO₂(001), with 7.6 bridging OH per nm²: HfCl₄ loses one Cl after another, the first as it arrives from the gas", "what_changes": "the number of ligands already lost", "here": 0}], "method": {"structures": "The slab was cut from the bulk crystal, with 4 trilayers, of which the lowest is held. Water was split on it, at places that were sought with the learned potential PET-MAD and ranked in r²SCAN+rVV10. Its back has the same ending, which is held too. The cell has r²SCAN+rVV10's own lattice constants. A learned potential (or in a few steps a rule) proposed the step's product, and r²SCAN+rVV10 in our DFT code relaxed it and the surface before the step. Lower forms may exist. The periodic cell is 10.18 by 10.37 Å at 90°, with about 10 Å of vacuum along z. For this record each method relaxed all but the 36 held atoms again, in that same cell, by our quasi-Newton optimiser on VASP's forces, to 0.015 eV/Å unless a doubt says otherwise.", "dft": "Plane-wave PAW DFT in VASP 6.6.1, with a cutoff of 520 eV, the Γ point alone, Gaussian smearing of 0.01 eV, a dipole correction, and no spin unless a note says so. A value is r²SCAN+rVV10's unless it names another method.", "vibrations": "Each method's force constants are from central differences of its forces, at ±0.03 Å, or ±0.015 Å for an H on C, N, O, F or another H. Only the atoms whose positions are listed move: the added and the reacting groups, some other groups whose bond to H the step stretches, shortens or turns, and some of the atoms that hold them. The others are held in place, and atoms that a translation of the slab relates share their constants.", "bands": "A band gathers nearby modes with one assignment, and gives their summed intensity and their mean wavenumber, weighted by the intensities of r²SCAN+rVV10's modes. Another method's modes, and those with every moving H replaced by D, are matched by overlap, and left out where that is poor. Modes under 300 cm⁻¹ aren't given, nor the slab's own, nor most that are dark because like groups move out of phase. A band's coupling is the kinetic energy that the held neighbours would have as free masses, as a share of its own. It's stated from 4%, where the band is less sure, and the band is left out from 8%, or from 30% for a ligand's own motion. Some that are given still lie among the slab's own phonons, and would mix with them.", "assignments": "Our code makes the assignments, by each bond's share of the potential energy and the bends' kinetic energies. Shares are rough for bends, and for bonds in a ring or a bridge, so a name with a share under half is unsure too. “On” lists a group's bonded neighbours, and a dash says nothing of a bond's order. Symmetric and antisymmetric compare a bridge's bonds to like atoms, and otherwise the like bonds of the atom that is named first. A skeletal bend changes the directions of the named atom's bonds to heavy atoms. Its share is scaled down above 1100 cm⁻¹, where such motion is mostly recoil. A group is called hydrogen-bonded if its H points towards a C, N, O or F within 2.2 Å, and weakly so within 2.6 Å. Those limits are 2.3 and 2.9 Å for a heavier chalcogen or halogen, and 1.8 and 2.05 Å for a hydride. A force constant is the Cartesian one between the bond's two atoms, along the bond, and not a valence one.", "intensities": "An intensity is the usual double-harmonic one, per mole of cells, for only the named directions of the field. The normal one is from the slope of the whole cell's dipole, so it includes the slab's screening, and is that for a field in the vacuum. That slope is found from the forces in fields of ±0.1 V/Å in PBEsol, and otherwise from the displacements. The in-plane one sums both directions, from PBEsol's Born charges by perturbation theory, with no dipole correction. These are rough on so few k-points, and what their sum misses zero by is taken off the slab's own heavy atoms. ", "anharmonicity": "“With anharmonicity” is an estimate for stretches of H, which takes each bond as a Morse oscillator whose exponent is from DFT's forces at ±0.06 Å, with one exponent for all of a carbon's H. It's rough for hydrogen-bonded groups."}, "known_errors": ["Against 27 measured bands of groups on oxides and nitrides, mostly as powders or films, r²SCAN+rVV10's wavenumbers (with anharmonicity for stretches of H, and otherwise harmonic) are a median 1.5% off, or 27 cm⁻¹, with 11 too high. 25 are within 6%, and the worst is 9% off. Of 24 differences of 20 cm⁻¹ or more between like bands, 19 have the right sign, and their median error is 60%. 2 more measured bands couldn't be matched with a calculated one. 1 hadn't finished, and couldn't turn the verdict. That missed our marks, which were a median of 2.5%, nine in ten within 6%, four signs in five, and differences to 50%.", "Intensities weren't checked on surfaces. In 21 measured bands of 8 small gases, r²SCAN+rVV10's are a median 18% off, and lie between 0.7 and 1.6 times the measured ones, which are themselves unsure by 10 to 20%.", "The former's intensities of over 10 km/mol changed by a median of under 1% (at most 87%).", "The former's intensities of over 10 km/mol changed by a median 3% (at most 25%).", "Wavenumbers are unscaled, and are for this one structure at rest, with its periodic images moving in phase. Overtones, Fermi resonances, line widths, temperature, other conformers and sites, and coupling to groups that are held are all left out."], "before_the_step": {"moving_atoms": "H₇O₈", "modes_given": "21 of 45", "bands": [{"assignment": "O–H stretch of OH on two Hf", "at": "O113 O114 O115 O116", "modes": 4, "harmonic_per_cm": {"r²SCAN+rVV10": 3819, "rev-vdW-DF2": 3699, "PBEsol": 3712}, "with_anharmonicity_per_cm": 3633, "harmonic_with_D_per_cm": 2780, "bond_Å": {"r²SCAN+rVV10": 0.961, "rev-vdW-DF2": 0.971, "PBEsol": 0.971}, "force_constant_eV_per_Å2": 49.6}, {"assignment": "O–H stretch of hydrogen-bonded OH on two Hf", "at": "O101 O103 O104", "modes": 3, "harmonic_per_cm": {"r²SCAN+rVV10": 3441, "rev-vdW-DF2": 3247, "PBEsol": 3150}, "range_per_cm": [3440, 3445], "with_anharmonicity_per_cm": 3210, "harmonic_with_D_per_cm": 2505, "bond_Å": {"r²SCAN+rVV10": 0.981, "rev-vdW-DF2": 0.995, "PBEsol": 1.002}, "force_constant_eV_per_Å2": 40.7, "hydrogen_bond": "1.96 Å from H to O"}, {"assignment": "bend of OH on two Hf", "at": "O101 O103 O104", "modes": 3, "harmonic_per_cm": {"r²SCAN+rVV10": 1107, "rev-vdW-DF2": 1105, "PBEsol": 1127}, "harmonic_with_D_per_cm": 802}, {"assignment": "bend of OH on two Hf", "at": "O113 O114 O115 O116", "modes": 4, "harmonic_per_cm": {"r²SCAN+rVV10": 723, "rev-vdW-DF2": 692, "PBEsol": 661}, "range_per_cm": [720, 732], "harmonic_with_D_per_cm": 548}, {"assignment": "bend of OH on two Hf", "at": "O101 O103 O104", "share_percent": 75, "coupling_percent": 5, "modes": 3, "harmonic_per_cm": {"r²SCAN+rVV10": 630, "rev-vdW-DF2": 628}, "range_per_cm": [622, 643], "by_field_per_cm": {"normal": 634, "in_plane": 629}}, {"assignment": "antisymmetric Hf–O stretch of OH on two Hf", "at": "O101 O103", "share_percent": 48, "mixed_with": "symmetric Hf–O stretch of OH on two Hf (20%)", "coupling_percent": 7, "modes": 2, "harmonic_per_cm": {"r²SCAN+rVV10": 522, "rev-vdW-DF2": 509, "PBEsol": 507}, "bond_Å": {"r²SCAN+rVV10": 2.151, "rev-vdW-DF2": 2.154, "PBEsol": 2.148}, "force_constant_eV_per_Å2": 5.0}, {"assignment": "bend of OH on two Hf", "at": "O113 O115 O116", "share_percent": 39, "mixed_with": "antisymmetric Hf–O stretch of OH on two Hf (26%); symmetric Hf–O stretch of OH on two Hf (23%)", "coupling_percent": 7, "modes": 1, "harmonic_per_cm": {"r²SCAN+rVV10": 489, "rev-vdW-DF2": 474, "PBEsol": 469}, "normal_intensity_km_per_mol": {"r²SCAN+rVV10": 0.8, "rev-vdW-DF2": 0.9, "PBEsol": 1.6}}, {"assignment": "bend of OH on two Hf", "at": "O113 O114 O115 O116", "share_percent": 54, "mixed_with": "antisymmetric Hf–O stretch of OH on two Hf (29%)", "coupling_percent": 5, "modes": 1, "harmonic_per_cm": {"r²SCAN+rVV10": 437, "rev-vdW-DF2": 420, "PBEsol": 409}, "normal_intensity_km_per_mol": {"r²SCAN+rVV10": 0.2, "rev-vdW-DF2": 0.1, "PBEsol": 0.6}}], "strongest_left_out_for_their_coupling": ["Hf–O stretch of OH on two Hf", "antisymmetric Hf–O stretch of OH on two Hf", "symmetric Hf–O stretch of OH on two Hf"]}, "after_the_step": {"moving_atoms": "Hf₅H₆O₈Cl₃", "modes_given": "26 of 66", "bands": [{"assignment": "O–H stretch of OH on two Hf", "at": "O113", "modes": 1, "harmonic_per_cm": {"r²SCAN+rVV10": 3821, "rev-vdW-DF2": 3698, "PBEsol": 3726}, "with_anharmonicity_per_cm": 3633, "harmonic_with_D_per_cm": 2782, "bond_Å": {"r²SCAN+rVV10": 0.961, "rev-vdW-DF2": 0.971, "PBEsol": 0.97}, "force_constant_eV_per_Å2": 50.1}, {"assignment": "O–H stretch of weakly hydrogen-bonded OH on two Hf", "at": "O114 O115", "modes": 2, "harmonic_per_cm": {"r²SCAN+rVV10": 3742, "rev-vdW-DF2": 3612, "PBEsol": 3593}, "range_per_cm": [3738, 3750], "with_anharmonicity_per_cm": 3544, "harmonic_with_D_per_cm": 2725, "bond_Å": {"r²SCAN+rVV10": 0.964, "rev-vdW-DF2": 0.975, "PBEsol": 0.977}, "force_constant_eV_per_Å2": 47.9, "hydrogen_bond": "2.54 Å from H to Cl"}, {"assignment": "O–H stretch of OH on three Hf", "at": "O116", "modes": 1, "harmonic_per_cm": {"r²SCAN+rVV10": 3735, "rev-vdW-DF2": 3613, "PBEsol": 3585}, "with_anharmonicity_per_cm": 3546, "harmonic_with_D_per_cm": 2718, "bond_Å": {"r²SCAN+rVV10": 0.966, "rev-vdW-DF2": 0.977, "PBEsol": 0.979}, "force_constant_eV_per_Å2": 47.2}, {"assignment": "O–H stretch of hydrogen-bonded OH on two Hf", "at": "O103", "modes": 1, "harmonic_per_cm": {"r²SCAN+rVV10": 3536, "rev-vdW-DF2": 3363, "PBEsol": 3323}, "with_anharmonicity_per_cm": 3322, "harmonic_with_D_per_cm": 2573, "bond_Å": {"r²SCAN+rVV10": 0.976, "rev-vdW-DF2": 0.99, "PBEsol": 0.993}, "force_constant_eV_per_Å2": 42.7, "hydrogen_bond": "2.10 Å from H to O"}, {"assignment": "O–H stretch of hydrogen-bonded OH on two Hf", "at": "O104", "modes": 1, "harmonic_per_cm": {"r²SCAN+rVV10": 3050, "rev-vdW-DF2": 2848, "PBEsol": 2604}, "with_anharmonicity_per_cm": 2737, "harmonic_with_D_per_cm": 2224, "bond_Å": {"r²SCAN+rVV10": 1.001, "rev-vdW-DF2": 1.017, "PBEsol": 1.034}, "force_constant_eV_per_Å2": 32.4, "hydrogen_bond": "1.71 Å from H to O"}, {"assignment": "bend of OH on two Hf", "at": "O104", "modes": 1, "harmonic_per_cm": {"r²SCAN+rVV10": 1215, "rev-vdW-DF2": 1203, "PBEsol": 1245}, "harmonic_with_D_per_cm": 877, "normal_intensity_km_per_mol": {"r²SCAN+rVV10": 0.1, "rev-vdW-DF2": 0.1, "PBEsol": 0.1}}, {"assignment": "bend of OH on two Hf", "at": "O103", "modes": 1, "harmonic_per_cm": {"r²SCAN+rVV10": 1048, "rev-vdW-DF2": 1042, "PBEsol": 1042}, "harmonic_with_D_per_cm": 766, "normal_intensity_km_per_mol": {"r²SCAN+rVV10": 0.9, "rev-vdW-DF2": 0.7, "PBEsol": 0.7}}, {"assignment": "bend of OH on three Hf", "at": "O116", "share_percent": 71, "mixed_with": "bend of OH on two Hf (24%)", "modes": 1, "harmonic_per_cm": {"r²SCAN+rVV10": 784, "rev-vdW-DF2": 777, "PBEsol": 771}}, {"assignment": "bend of OH on two Hf", "at": "O104 O113 O114 O115", "modes": 4, "harmonic_per_cm": {"r²SCAN+rVV10": 753, "rev-vdW-DF2": 746, "PBEsol": 769}, "range_per_cm": [747, 779], "by_field_per_cm": {"normal": 747, "in_plane": 753}, "harmonic_with_D_per_cm": 582}, {"assignment": "antisymmetric Hf–O stretch of O on three Hf", "at": "O101 O105", "share_percent": 25, "mixed_with": "bend of OH on three Hf (17%); skeletal bend at Hf on six O (15%)", "modes": 1, "harmonic_per_cm": {"r²SCAN+rVV10": 632, "rev-vdW-DF2": 615, "PBEsol": 613}, "harmonic_with_D_per_cm": 641, "bond_Å": {"r²SCAN+rVV10": 2.097, "rev-vdW-DF2": 2.108, "PBEsol": 2.097}, "force_constant_eV_per_Å2": 5.9}, {"assignment": "bend of OH on two Hf", "at": "O103", "share_percent": 45, "mixed_with": "bend of OH on three Hf (22%)", "coupling_percent": 5, "modes": 1, "harmonic_per_cm": {"r²SCAN+rVV10": 616, "rev-vdW-DF2": 607, "PBEsol": 647}}, {"assignment": "antisymmetric Hf–O stretch of O on three Hf", "at": "O105", "share_percent": 29, "mixed_with": "bend of OH on three Hf (17%); antisymmetric Hf–O stretch of OH on two Hf (15%)", "coupling_percent": 7, "modes": 1, "harmonic_per_cm": {"r²SCAN+rVV10": 594, "rev-vdW-DF2": 579, "PBEsol": 575}, "bond_Å": {"r²SCAN+rVV10": 2.043, "rev-vdW-DF2": 2.048, "PBEsol": 2.048}, "force_constant_eV_per_Å2": 9.8}, {"assignment": "bend of OH on three Hf", "at": "O116", "share_percent": 26, "mixed_with": "bend of OH on two Hf (20%); antisymmetric Hf–O stretch of O on three Hf (15%)", "coupling_percent": 5, "modes": 1, "harmonic_per_cm": {"r²SCAN+rVV10": 569, "rev-vdW-DF2": 555}, "normal_intensity_km_per_mol": {"r²SCAN+rVV10": 0.0, "rev-vdW-DF2": 0.0}}, {"assignment": "antisymmetric Hf–O stretch of OH on two Hf", "at": "O103 O104", "share_percent": 39, "coupling_percent": 7, "modes": 3, "harmonic_per_cm": {"r²SCAN+rVV10": 553, "rev-vdW-DF2": 542, "PBEsol": 541}, "range_per_cm": [525, 556], "by_field_per_cm": {"normal": 545, "in_plane": 553}, "harmonic_with_D_per_cm": 533, "bond_Å": {"r²SCAN+rVV10": 2.122, "rev-vdW-DF2": 2.127, "PBEsol": 2.118}, "force_constant_eV_per_Å2": 6.1}, {"assignment": "antisymmetric Hf–O stretch of O on three Hf", "at": "O101 O105", "share_percent": 34, "mixed_with": "symmetric Hf–O stretch of OH on two Hf (15%)", "coupling_percent": 6, "modes": 1, "harmonic_per_cm": {"r²SCAN+rVV10": 513, "rev-vdW-DF2": 495, "PBEsol": 490}, "harmonic_with_D_per_cm": 509, "normal_intensity_km_per_mol": {"r²SCAN+rVV10": 1.2, "rev-vdW-DF2": 0.7, "PBEsol": 0.3}, "bond_Å": {"r²SCAN+rVV10": 2.089, "rev-vdW-DF2": 2.1, "PBEsol": 2.09}, "force_constant_eV_per_Å2": 6.3}, {"assignment": "Hf–O stretch of OH on three Hf", "at": "O116", "share_percent": 58, "coupling_percent": 7, "modes": 1, "harmonic_per_cm": {"r²SCAN+rVV10": 487, "rev-vdW-DF2": 474, "PBEsol": 477}, "bond_Å": {"r²SCAN+rVV10": 2.154, "rev-vdW-DF2": 2.166, "PBEsol": 2.154}, "force_constant_eV_per_Å2": 6.1}, {"assignment": "antisymmetric Hf–O stretch of OH on three Hf", "at": "O116", "share_percent": 44, "mixed_with": "antisymmetric Hf–O stretch of OH on two Hf (25%)", "coupling_percent": 7, "modes": 1, "harmonic_per_cm": {"r²SCAN+rVV10": 415, "rev-vdW-DF2": 406, "PBEsol": 400}, "harmonic_with_D_per_cm": 380, "bond_Å": {"r²SCAN+rVV10": 2.221, "rev-vdW-DF2": 2.232, "PBEsol": 2.224}, "force_constant_eV_per_Å2": 3.9}, {"assignment": "Hf–Cl stretch of Cl on Hf", "at": "Cl124 Cl125", "modes": 2, "harmonic_per_cm": {"r²SCAN+rVV10": 329, "rev-vdW-DF2": 325, "PBEsol": 329}, "range_per_cm": [318, 338], "by_field_per_cm": {"normal": 334, "in_plane": 328}, "harmonic_with_D_per_cm": 328, "bond_Å": {"r²SCAN+rVV10": 2.394, "rev-vdW-DF2": 2.398, "PBEsol": 2.387}, "force_constant_eV_per_Å2": 9.3}, {"assignment": "Hf–Cl stretch of Cl on two Hf", "at": "Cl123", "coupling_percent": 7, "modes": 1, "harmonic_per_cm": {"r²SCAN+rVV10": 322, "rev-vdW-DF2": 314, "PBEsol": 311}, "harmonic_with_D_per_cm": 326, "bond_Å": {"r²SCAN+rVV10": 2.425, "rev-vdW-DF2": 2.433, "PBEsol": 2.428}, "force_constant_eV_per_Å2": 8.3}], "strongest_left_out_for_their_coupling": ["Hf–O stretch of OH on two Hf", "symmetric Hf–O stretch of OH on two Hf", "skeletal bend at Hf on three Cl and three O", "antisymmetric Hf–O stretch of OH on two Hf", "Hf–O stretch of OH on three Hf"]}, "difference_spectrum": {"about": "r²SCAN+rVV10's harmonic spectrum of the moving groups alone, after the step less before, for a field along the normal, with Gaussian lines 20 cm⁻¹ wide at half height. These are its largest peaks above 950 cm⁻¹ that come from the bands given, each as the km/mol of one line of the same height. A band that only shifts makes a loss beside a gain, though one of the two can be too low or too weak to be listed. Gases aren't included. Nor are any groups that were held, whose intensities can change by as much or more, as an adsorbate screens or turns them.", "peaks": [{"per_cm": 3817, "mostly": "O–H stretch of OH on two Hf"}, {"per_cm": 3746, "mostly": "O–H stretch of weakly hydrogen-bonded OH on two Hf"}, {"per_cm": 3536, "mostly": "O–H stretch of hydrogen-bonded OH on two Hf"}, {"per_cm": 3441, "mostly": "O–H stretch of hydrogen-bonded OH on two Hf"}, {"per_cm": 3050, "mostly": "O–H stretch of hydrogen-bonded OH on two Hf"}, {"per_cm": 1107, "mostly": "bend of OH on two Hf"}], "held_groups": "By PBEsol's forces in fields of ±0.1 V/Å, and with each bond as a local mode, the held bonds' stretches' summed normal intensity goes from 2 to 1 km/mol for 1 O–H."}, "run_times": ["r²SCAN+rVV10 relaxation in VASP, after a rough warm-up in PBEsol, 3 runs (120 to 123 atoms): 817 to 6,307 s each on 32 vCPUs (AMD EPYC, Intel Xeon).", "r²SCAN+rVV10 force constants and dipole derivatives by finite differences in VASP, after a rough warm-up in PBEsol, 10 runs (120 to 123 atoms): 2,369 to 10,716 s each on 32 vCPUs (AMD EPYC, Intel Xeon).", "rev-vdW-DF2 relaxation in VASP, after a rough warm-up in PBEsol, 4 runs (120 to 123 atoms): 800 to 11,318 s each on 16 vCPUs (AMD EPYC).", "rev-vdW-DF2 force constants and dipole derivatives by finite differences in VASP, after a rough warm-up in PBEsol, 8 runs (120 to 123 atoms): 1,754 to 11,777 s each on 16 vCPUs (AMD EPYC, Intel Xeon).", "PBEsol relaxation in VASP, after a rough warm-up in PBEsol, 4 runs (120 to 123 atoms): 914 to 6,348 s each on 16 vCPUs (AMD EPYC).", "PBEsol force constants and dipole derivatives by finite differences in VASP, after a rough warm-up in PBEsol, 8 runs (120 to 123 atoms): 886 to 7,827 s each on 16 vCPUs (AMD EPYC).", "PBEsol Born charges by perturbation theory in VASP, after a rough warm-up in PBEsol, 2 runs (120 to 123 atoms): 6,589 to 7,212 s each on 16 vCPUs (AMD EPYC).", "PBEsol forces in two fields along the normal in VASP, after a rough warm-up in PBEsol, 2 runs (120 to 123 atoms): 574 to 612 s each on 16 vCPUs (AMD EPYC)."]}